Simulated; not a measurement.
{"formula": "Sr3Ca3TiS8", "space_group": "R-3m", "property": "Bader charges", "method": {"name": "r²SCAN+rVV10, with Bader's analysis of the density", "program": "our DFT code", "known_error": "In our tests on over 100 crystals, our DFT code's and VASP's mean charges of an element differed by 0.01 e in the median, and by about 0.3 e at most, in perchlorates, where our DFT code's match a calculation with all the electrons."}, "notes": ["Sites are numbered by element in the order of the structure's list, and are given only where an element's atoms differ by 0.05 e or more.", "A Bader charge is not an oxidation state: in a salt it's usually smaller, and in an alloy it also counts how the atoms share the space.", "Our own script averages the atoms' charges, and gives any maximum of the density on a bond between two like atoms of a non-metal or metalloid to those atoms.", "The remaining notes are on the crystal's structure and ground state.", "The gap in r²SCAN+rVV10 is typically 20 to 30% too narrow, by our tests."], "values": {"mean_charges_e": {"Sr": 1.51, "Ca": 1.52, "Ti": 1.94, "S": -1.38}, "charges_of_unlike_sites_e": {"S1": -1.5, "S2": -1.34}, "mean_basin_volumes_Å3": {"Sr": 18.6, "Ca": 13.5, "Ti": 9.3, "S": 33.6}}, "structure": {"cell": {"a": 8.058, "c": 20.272}, "sites": [["Sr", "9d", 0.5, 0, 0.5], ["Ca", "9e", 0.5, 0, 0], ["Ti", "3a", 0, 0, 0], ["S", "6c", 0, 0, 0.2549], ["S", "18h", 0.1481, 0.8519, 0.0699]], "relaxed_in": "r²SCAN+rVV10", "starting_structure": "a calculated one from the Alexandria database"}, "ground_state": {"method": "r²SCAN+rVV10", "program": "our DFT code", "energy_above_hull_meV_per_atom": 55, "magnetic_order": "none"}, "run_times": {"this_property": ["Our DFT code, r²SCAN+rVV10 single point with Bader charges (15 atoms, 5×5×5 k-mesh): 32 s on 4 vCPUs (AMD EPYC)."]}}